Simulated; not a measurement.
{"formula": "Mg(HSeO3)2·4H2O", "space_group": "C2/c", "property": "orbital make-up of the electronic states", "method": {"name": "r²SCAN+rVV10, with Löwdin's projections of the states", "program": "our DFT code", "known_error": "In our tests on 61 crystals, our DFT code and VASP agreed within 0.05 eV on a centre and 1 point on a share nine times in ten, but another choice of orbitals often changes a share by 10 to 60% of itself, and typically moves a centre by 0.1 eV, or by 0.3 for an early metal's d and 0.7 for a metal's p."}, "notes": ["Our DFT code projects the states on free atoms' orbitals, made orthogonal by Löwdin's method, and our own script averages over energy, so counts and shares are approximate.", "A shell's centre is the mean energy of the middle 80% of its filled states, over all its element's atoms, and its marks are the means around their 10% and 90% points. Its count includes its share of the bonds, so a formally empty shell has one too.", "What a shell has below the lowest energy that is counted, as in the 2s bands of N, O and F, is left out, so its count can be short.", "Energies are from the valence-band top, and states are counted down to −12 eV. A shell may have gaps between its marks, so its centre is a mean and needn't be a level. Weight in a distant band can pull a mark far out, and the centre too.", "The shares of the highest filled and the lowest empty state are means over any states that are degenerate with them. Those within 0.3 eV can differ, since a flatter band nearby can outweigh that state.", "The rest of the states lies in shells that aren't named, such as most elements' outer s, or in no orbital, as between the atoms. Most metals' empty p shells aren't projected on, so their neighbours' counts and shares take in part of that weight.", "These states are calculated without spin–orbit coupling, which would split Se 4p.", "The remaining notes are on the crystal's structure and ground state.", "The gap in r²SCAN+rVV10 is typically 20 to 30% too narrow, by our tests."], "structure": {"cell": {"a": 14.54, "b": 7.403, "c": 10.939, "beta": 126.89}, "sites": [["Mg", "4e", 0, 0.0313, 0.25], ["H", "8f", 0.0596, 0.3809, 0.3328], ["H", "8f", 0.0618, 0.3195, 0.8316], ["H", "8f", 0.176, 0.4317, 0.064], ["H", "8f", 0.1792, 0.2291, 0.2272], ["H", "8f", 0.2323, 0.4878, 0.9834], ["Se", "8f", 0.1377, 0.135, 0.6131], ["O", "4e", 0, 0.3031, 0.25], ["O", "4e", 0, 0.7581, 0.25], ["O", "8f", 0.1129, 0.037, 0.1898], ["O", "8f", 0.1398, 0.0339, 0.4782], ["O", "8f", 0.1579, 0.4687, 0.9658], ["O", "8f", 0.2108, 0.3545, 0.2399]], "relaxed_in": "r²SCAN+rVV10", "starting_structure": "a calculated one from the Materials Project"}, "values": {"filled_shells": {"H 1s": {"electrons_per_atom": 0.4, "centre_eV": -6.45, "lower_mark_eV": -7.5, "upper_mark_eV": -3.5}, "Se 4p": {"electrons_per_atom": 2.2, "centre_eV": -4.32, "lower_mark_eV": -6.8, "upper_mark_eV": -0.8}, "O 2p": {"electrons_per_atom": 5.0, "centre_eV": -2.72, "lower_mark_eV": -6.8, "upper_mark_eV": -0.4}}, "shares_within_0.3_eV_of_the_valence_band_top_percent": {"O 2p": 82, "Se 4p": 9, "H 1s": 1, "the rest": 9}, "shares_within_0.3_eV_of_the_conduction_band_bottom_percent": {"Se 4p": 53, "O 2p": 28, "H 1s": 3, "the rest": 16}, "shares_of_the_highest_filled_state_percent": {"O 2p": 83, "Se 4p": 9, "H 1s": 1, "the rest": 8}, "shares_of_the_lowest_empty_state_percent": {"Se 4p": 52, "O 2p": 26, "H 1s": 4, "the rest": 17}}, "ground_state": {"method": "r²SCAN+rVV10", "program": "our DFT code", "energy_above_hull_meV_per_atom": 0, "magnetic_order": "none"}, "run_times": {"this_property": ["Our DFT code, r²SCAN+rVV10 single point with density of states (46 atoms, 4×4×4 k-mesh, 9×9×9 k-mesh for the density of states): 1.9 min on 16 vCPUs (AMD EPYC)."]}}